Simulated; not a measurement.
{"film": "amorphous In–Ga–Zn oxide (In:Ga:Zn = 1:2:1)", "defect": "two H in an oxygen vacancy", "method": "Plane-wave PAW DFT in VASP 6.6.1, with the potentials In_d, Ga_d_GW, Zn, O and H, at 450 eV, in a periodic amorphous cell of about 72 metal atoms, made self-consistent at the one k-point (¼, ¼, ¼). Each run begins with a rough one in PBEsol, which in a charged cell gives a BRMIX warning, as it starts from neutral atoms. Every run is a single point at a structure that r²SCAN relaxed in our DFT code, in a cell that a learned potential had quenched. A defect's structure is a minimum from a search about one site. It needn't be the lowest there, nor its charge the stable one. The cell has one defect for about 100 O, and a uniform background cancels any charge. Its O are matched to the perfect film's by the least movement, which also names any vacant site, and a distance from the defect is from the nearest of that site and its H. r²SCAN and LAK are meta-GGAs, and HSE06 is a screened hybrid. A shift is a core electron's binding energy, as XPS sees it, less its element's mean in the perfect cell. An initial-state shift has no hole, and is that of the depth of r²SCAN's 1s level, for the metals too. A shift with the hole comes from the cost in total energy of taking an electron from one atom's O 1s, In 3d, Ga 2p or Zn 2p shell and out of the cell, while the valence electrons relax, without spin, and the atoms and the other core electrons are held. That cost less the 1s level's depth is set against its mean over eight O, or two atoms of that metal, drawn at random from the perfect cell, and the difference is added to the initial-state shift. A defect's cell is aligned with the perfect one on the levels of the half of the atoms that lie furthest from the defect. The atoms described are any hydroxyl's O, the nearest metal to any H on metal and, where electrons are trapped, the nearby metal or pair of metals whose spheres gain most s electrons in r²SCAN. Beside an H, those must also match the metals that hold the electrons in our DFT code. If that leaves no O or no metal, the most changed one is added, which is that within 4 Å whose 1s level the defect moves most, up or down. In, Ga and Zn count as bonded to O within 2.65, 2.35 and 2.5 Å, and to H within 2.45, 2.2 and 2.25, and H to O within 1.3.", "film's_making": "The film is modelled by 8 cubic, periodic and stoichiometric cells of 171 atoms, with no surface and no hydrogen of their own. A learned potential cooled each from a melt, at 10 K/ps from 1,900 to 700 K, at no pressure. r²SCAN relaxed the cells to zero pressure, though a cube keeps a shear stress of about 1 GPa, and aged them: it put a vacancy (neutral, and +2) or a proton at each O, or a hydride beside each metal atom, relaxed, undid that and relaxed again, and kept any form that was over 0.04 eV lower with no O–O or metal–metal bond. A wider search can still find lower ones. A sputtered or ALD film isn't made so, and its structure may differ.", "known_errors": "An initial-state shift can have the wrong sign beside a defect: in our first 450 or so defects, r²SCAN's hole added 0.4 to 1.0 eV at a hydroxyl, and took 0.3 to 1.0 eV from a metal with trapped electrons, 0.2 ± 0.1 from a hydride's metal and 0.1 ± 0.2 from an O beside a vacancy. Beside a charged defect that was alone, with no free carriers, the shifts would be roughly 0.2 eV higher for each positive charge and lower for each negative one, which can be 100% of them, and that isn't added. The few drawn atoms leave the zero of the shifts with a hole unsure by about 0.04 eV, or 8% of a shift of 0.5 eV. In five defects' cells, a cutoff of 600 eV or four k-points moved r²SCAN's shifts by at most 0.01 eV, or 2% of their mean size. Between gases, such shifts were within about 5% of those of PySCF with all electrons, though each metal had only two or three gases. No larger cell was tried, and no second code has repeated a film.", "lab_check": "Against hydroxyls' measured O 1s shifts in eight crystalline hydroxides and oxyhydroxides, r²SCAN's were 14% (0.16 eV) off on average, mostly too small, which passes our bar of 25%. LAK's and HSE06's were 12% off. In amorphous InGaZnO₄, ZnGa₂O₄ and ZnAl₂O₄, seven separations of O 1s from a metal's line, less the same in that metal's own oxide, were 92% (0.23 eV) off in r²SCAN, which misses that bar, though the sources themselves scatter by 0.1 to 0.3 eV. The shifts of metal–metal bonds in GaSe and InSe had the right sign and were 33% too small, but are too few for a test. No shift at a vacancy or a hydride was checked.", "series": "XPS shifts: pairs of H in oxygen vacancies in amorphous In–Ga–Zn oxide (In:Ga:Zn = 1:2:1)", "cell": {"name": "cell 7, site 159", "atoms_with_no_defect": "In18 Ga36 Zn18 O99", "side_Å": 12.81, "film's_density_g/cm³": 5.66}, "charge": "0", "hydrogen_is": "two H on metals", "metals_about_the_vacant_site_in_the_perfect_film": "Ga2Zn", "atoms_within_4_Å_of_the_defect_or_described_below,_by_their_numbers_in_this_cell,_xyz_in_Å": "the vacant site: -0.01 0.43 -0.30; H 170: 0.00 0.00 0.00; H 171: 0.65 0.77 -2.74; Ga 30: 1.00 2.11 -2.06; Ga 45: -1.30 -0.50 -0.82; Zn 56: 0.29 -1.37 1.50; Zn 55: 1.15 -1.36 -3.00; O 132: -0.56 0.09 2.57; O 141: 2.37 -0.87 -1.58; O 117: -1.97 0.41 -2.34; O 161: 1.00 1.08 -5.39; O 115: -1.14 -2.45 0.29; O 122: -2.69 0.13 0.37; Zn 67: -0.86 1.44 -4.91; O 83: -0.35 3.02 -1.17; O 106: -0.64 -1.74 -2.10; O 124: 1.22 3.42 -3.44; O 121: 2.53 2.14 -1.05; Ga 40: -2.11 0.90 1.93; O 162: 0.67 -1.55 -4.80; Ga 33: -0.33 3.40 0.63; O 77: 1.88 -2.47 0.85; Ga 31: 1.75 2.70 -5.12; Zn 57: -1.84 -1.30 -3.56; O 125: 1.32 3.03 1.39; O 156: -1.74 2.71 1.62; In 15: 3.79 0.52 -1.03; Ga 20: -0.36 -3.39 -1.15; O 78: -1.79 -0.16 -5.24; O 168: -1.61 3.17 -4.38; Ga 25: 1.90 -0.72 -5.90; Ga 21: 2.76 -2.56 -0.92; O 148: 3.48 -1.08 -4.71; In 11: -0.99 4.37 -2.72", "about_this_form": ["The film doesn't go back once this defect is undone, so its changes include a lasting rearrangement."], "atoms": [{"line": "O 1s of atom 161", "is": "the most changed O within 4 Å", "neighbours_(and_how_many_O_each_metal_has)": "Ga at 1.80 Å (4 O), Zn at 1.96 Å (3 O), Ga at 2.07 Å (6 O)", "from_the_defect_Å": 2.69, "in_the_perfect_film": "Ga at 1.93 Å (4 O), Ga at 1.95 Å (4 O), Zn at 2.02 Å (4 O), Zn at 2.15 Å (4 O)", "moved_from_there_Å": 1.98, "initial-state_shift_in_r²SCAN_eV": -0.4, "of_which_the_change_from_the_perfect_film_eV": -1.2, "shift_with_the_hole_eV": {"r²SCAN": -0.42, "LAK": -0.43, "HSE06": -0.45}}, {"line": "Ga 2p of atom 45", "is": "the nearest metal to an H on metal", "neighbours": "O at 1.89, 1.90, 1.93 and 2.25 Å; H at 1.62 Å; nearest metal Zn at 2.91 Å", "from_the_defect_Å": 1.62, "in_the_perfect_film": "O at 1.84, 1.91, 1.92, 1.97 and 2.14 Å; nearest metal Ga at 2.92 Å", "moved_from_there_Å": 0.34, "initial-state_shift_in_r²SCAN_eV": 0.09, "of_which_the_change_from_the_perfect_film_eV": 0.01, "shift_with_the_hole_eV": {"r²SCAN": 0.0, "LAK": -0.01, "HSE06": -0.02}}, {"line": "Ga 2p of atom 30", "is": "the nearest metal to an H on metal", "neighbours": "O at 1.83, 1.86 and 1.92 Å; H at 1.54 Å; nearest metal In at 3.09 Å", "from_the_defect_Å": 1.54, "in_the_perfect_film": "O at 1.82, 1.85, 1.87 and 1.93 Å; nearest metal Ga at 2.88 Å", "moved_from_there_Å": 0.74, "initial-state_shift_in_r²SCAN_eV": 0.25, "of_which_the_change_from_the_perfect_film_eV": 0.25, "shift_with_the_hole_eV": {"r²SCAN": 0.19, "LAK": 0.16, "HSE06": 0.18}}], "other_atoms_within_4_Å": {"columns": "the atom (and its neighbours), its distance from the defect in Å, its initial-state shift in r²SCAN, and the change in that from the perfect film, in eV", "rows": ["Zn 56 (4 O and 1 H, was 6 O) 2.05 0.15 0.14", "Zn 55 (4 O and 1 H, was 4 O) 2.20 -0.05 -0.01", "O 132 (Ga2Zn) 2.63 0.20 0.12", "O 141 (InGaZn) 2.64 -0.47 -0.14", "O 117 (Ga2Zn, was Ga2Zn2) 2.67 -0.35 -0.51", "O 115 (Ga3Zn) 2.72 0.10 -0.48", "O 122 (Ga3) 2.72 0.20 -0.07", "Zn 67 (3 O, was 4 O) 2.72 0.43 0.33", "O 83 (InGa2) 2.75 0.38 0.40", "O 106 (Ga2Zn2) 2.80 -0.25 -0.59", "O 124 (In2Ga2, was In2Ga) 2.80 0.55 1.03", "O 121 (InGa2) 2.88 0.25 0.47", "Ga 40 (4 O) 3.00 -0.11 0.08", "O 162 (InGaZn) 3.10 -1.09 -0.40", "Ga 33 (4 O) 3.13 0.18 0.10", "O 77 (InGa2Zn) 3.22 0.28 0.07", "Ga 31 (4 O) 3.25 -0.15 -0.33", "Zn 57 (5 O) 3.34 -0.56 -0.44", "O 125 (Ga2Zn) 3.37 0.05 0.17", "O 156 (Ga2Zn) 3.45 0.34 0.08", "In 15 (5 O) 3.59 -0.36 0.06", "Ga 20 (5 O, was 4 O) 3.60 0.04 -0.27", "O 78 (InZn3) 3.61 -0.45 -0.08", "O 168 (InGaZn) 3.68 0.09 0.24", "Ga 25 (6 O, was 4 O) 3.71 -0.30 0.30", "Ga 21 (5 O) 3.87 -0.23 -0.08", "O 148 (InGaZn2, was InGaZn) 3.91 -0.51 0.11", "In 11 (7 O, was 6 O) 3.96 0.63 0.78"]}, "initial-state_shifts_in_r²SCAN_of_the_cell's_98_O": {"mean_change_from_the_perfect_film_of_the_17_within_4_Å_eV": -0.05, "greatest_eV": {"here": 0.92, "at_the_same_sites_in_the_perfect_film": 0.83}, "number_over_+0.8_eV": {"here": 1, "at_the_same_sites_in_the_perfect_film": 3}}, "mean_seconds_for_one_hole_on_16_vCPUs,_with_the_last_two_starting_from_r²SCAN's_orbitals": {"the start in PBEsol": 278, "r²SCAN": 439, "LAK": 458, "HSE06": 3303}, "run_times": ["r²SCAN ground state, with core levels and field gradients, in VASP, 2 runs (171 to 172 atoms): 574 to 662 s each on 16 vCPUs (AMD EPYC).", "single points with a core hole in r²SCAN, then LAK, then HSE06, in VASP, 3 runs (172 atoms): 3,824 to 5,170 s each on 16 vCPUs (AMD EPYC, Intel Xeon).", "LAK ground state, with core levels and field gradients, in VASP (172 atoms): 728 s on 16 vCPUs (Intel Xeon).", "HSE06 ground state, with core levels and field gradients, in VASP (172 atoms): 3,956 s on 16 vCPUs (AMD EPYC)."]}